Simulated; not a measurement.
{"formula": "Sb4(P2Se6)3", "space_group": "P2_1/c", "property": "spin–orbit splittings at the band edges", "method": {"name": "r²SCAN with spin–orbit coupling", "program": "dft", "known_error": "In our tests on 11 semiconductors with no atom heavier than tellurium, r²SCAN's split-off energies were typically 5% under the measured ones (in Carrier and Wei, arXiv:cond-mat/0403409), while its gaps are usually too narrow, and its spin splittings have had only one test against measurement (Sakano et al., arXiv:1205.3005)."}, "notes": ["The bands, and so the gap, were made self-consistent with spin–orbit coupling, with no atom moved.", "The crystal has an inversion, which with time reversal keeps every level twofold, so no band's spins are split.", "Coordinates of k are in the reciprocal axes of the conventional cell.", "The remaining notes are on the crystal's structure and ground state.", "The gap in r²SCAN+rVV10 is typically 20 to 30% too narrow, by our tests."], "values": {"r²SCAN_gap_without_the_coupling_eV": 1.67, "r²SCAN_gap_with_the_coupling_eV": 1.62, "valence_top_at": "zone-boundary point k = (0.5, 0, 0)", "conduction_bottom_at": "near k = (0.04, 0, −0.33)", "valence_spin_splitting_meV": 0, "valence_spin_splitting_coefficient_α_eV_Å": 0, "conduction_spin_splitting_meV": 0, "conduction_spin_splitting_coefficient_α_eV_Å": 0}, "structure": {"cell": {"a": 9.553, "b": 7.49, "c": 22.884, "beta": 113.64}, "sites": [["Sb", "4e", 0.0531, 0.0906, 0.343], ["Sb", "4e", 0.3896, 0.2129, 0.6422], ["P", "4e", 0.0752, 0.0704, 0.1439], ["P", "4e", 0.2472, 0.6491, 0.6856], ["P", "4e", 0.4229, 0.5477, 0.9513], ["Se", "4e", 0.1255, 0.1526, 0.0608], ["Se", "4e", 0.1483, 0.0537, 0.8811], ["Se", "4e", 0.1491, 0.2258, 0.7176], ["Se", "4e", 0.1578, 0.6498, 0.1077], ["Se", "4e", 0.1985, 0.5766, 0.9575], ["Se", "4e", 0.2242, 0.7487, 0.2698], ["Se", "4e", 0.4327, 0.1423, 0.3829], ["Se", "4e", 0.4739, 0.5356, 0.7025], ["Se", "4e", 0.4823, 0.1834, 0.053]], "relaxed_in": "r²SCAN+rVV10", "starting_structure": "a calculated one from the Materials Project"}, "ground_state": {"method": "r²SCAN+rVV10", "program": "dft", "energy_above_hull_meV_per_atom": 0, "magnetic_order": "none"}, "notes_on_the_results": {"notes": ["Without the coupling, neither edge is a threefold level that lies clear of the other bands, so no split-off energy is given."]}, "run_times": {"this_property": ["r²SCAN single point, 2 runs (56 atoms): 18 s (9 k-points) and 47 s (32 k-points) on 16 vCPUs (AMD EPYC).", "r²SCAN single point with band energies, 3 runs (56 atoms, 9 k-points): from 51 s (bands at 20 k-points) to 1.9 min (bands at 32 k-points) on 16 vCPUs, summing to 4.1 min.", "r²SCAN+SOC single point with band energies (56 atoms, 9 k-points, with a search for the band edges over many further k-points): 2.1 min on 16 vCPUs (AMD EPYC).", "Together these used 1.9 vCPU-hours."]}}